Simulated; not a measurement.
{"formula": "MgRu2O8", "space_group": "P1", "property": "relaxed structure and formation energy", "method": {"name": "r²SCAN+rVV10", "program": "dft", "known_error": "On layered crystals in our tests, it missed measured formation enthalpies by 0.08 eV per atom and volumes by 1.9% on average. Its competing phases and elements may have used any of our builds. Put on one zero, their energies agreed within 0.13 meV per atom in nine of ten, but about one magnetic run in fifty ended in another state."}, "notes": ["DFT took every step of the relaxation. No distortion of lower symmetry was looked for, except any that an order of spins or orbitals brings, so the crystal may be unstable against one.", "The hull is built from a list of measured and predicted phases of these elements, in the same method. Most of those were relaxed by a learned potential and then loosely by DFT, which in a few left the potential's cell as it was.", "In our tests the cohesive energies of 22 transition metals missed by 0.4 eV per atom on average, and a compound carries its elements' errors in proportion.", "A label such as Ru1 counts that element's sites, in the structure's order.", "The formation energy is relative to hcp Mg, hcp Ru and O₂ molecules.", "Without a U, the gap in r²SCAN+rVV10 of a compound with moments on an open d shell can be several times too narrow.", "The calculation leaves out spin–orbit coupling, which is strong on Ru, and can change or remove the moments, and with them the order and any gap.", "r²SCAN+rVV10 can choose the wrong magnetic order, or give one to a crystal that really has none."], "caution": "Some of these results are doubtful; see the notes after them.", "values": {"formation_energy_eV_per_atom": -1.052, "energy_above_hull_meV_per_atom": 245, "cohesive_energy_eV_per_atom": 4.51, "band_gap_eV": 0.15, "gap_is_direct": false, "least_direct_gap_eV": 0.19, "density_g_per_cm3": 3.29, "volume_Å3_per_atom": 16.27, "magnetic_order": "ferromagnetic", "kind_of_order_is_decided_in_this_method": false, "net_moment_μB_per_formula_unit": 2.0, "dimensions_of_bonding": 3, "is_polar": true, "nearest_neighbours_Å": {"Ru–O": 1.68, "Mg–O": 1.93}, "neighbours": {"Mg": "5 O at 1.93 to 2.08 Å", "Ru1": "4 O (2 at 1.68, 1 at 1.71 and 1 at 1.72 Å) [RuO₄ tetrahedron]", "Ru2": "5 O (4 at 1.75 to 1.77 and 1 at 2.46 Å)", "O1, O4, O6, O7 and O8": "1 Ru at 1.72 to 1.77 Å and 1 Mg at 1.93 to 2.08 Å", "O2 and O5": "1 Ru at 1.68 Å", "O3": "2 Ru at 1.71 and 2.46 Å (118° apart)"}, "shortest_distances_of_other_pairs_Å": {"Mg–Ru": 2.84, "Ru–Ru": 3.61}, "lowest_mixture_of_other_formulas": [{"formula": "MgRu2O6", "space_group": "P4_2/mnm", "share_of_atoms": 0.818, "formation_energy_eV_per_atom": -1.57, "structure_is_from": "OQMD"}, {"formula": "O2", "space_group": "C2/m", "share_of_atoms": 0.182, "formation_energy_eV_per_atom": -0.068, "structure_is_from": "the Materials Project"}], "energy_above_that_mixture_meV_per_atom": 245, "lower_form_from_a_second_start": {"space_group": "P1", "cell": {"a": 5.106, "b": 5.239, "c": 5.948, "alpha": 71.36, "beta": 93.72, "gamma": 84.21}, "sites": [["Mg", "1a", 0, 0, 0], ["Ru", "1a", 0.3754, 0.0355, 0.5112], ["Ru", "1a", 0.6361, 0.5809, 0.0774], ["O", "1a", 0.1891, 0.1518, 0.7012], ["O", "1a", 0.1713, 0.1445, 0.2425], ["O", "1a", 0.4171, 0.6999, 0.5566], ["O", "1a", 0.3017, 0.677, 0.0842], ["O", "1a", 0.6277, 1.235, 0.4143], ["O", "1a", 0.8455, 0.6789, 0.2687], ["O", "1a", 0.7153, 0.3207, -0.0326], ["O", "1a", 0.69, 0.8784, 0.8334]]}}, "structure": {"cell": {"a": 5.471, "b": 5.574, "c": 6.873, "alpha": 70.9, "beta": 72.42, "gamma": 67.31}, "sites": [["Mg", "1a", 0, 0, 0], ["Ru", "1a", 0.3112, 0.2655, 0.4913], ["Ru", "1a", 0.6865, 0.6615, 0.0789], ["O", "1a", 0.0498, 0.2632, 0.7068], ["O", "1a", 0.2395, 0.1875, 0.3024], ["O", "1a", 0.3554, 0.5736, 0.4053], ["O", "1a", 0.3842, 0.8596, -0.0062], ["O", "1a", 0.5913, 1.0347, 0.5695], ["O", "1a", 0.7882, 0.7722, 0.2443], ["O", "1a", 0.773, 0.314, 0.1177], ["O", "1a", 0.9264, 0.7649, 0.8604]], "relaxed_in": "r²SCAN+rVV10", "before_relaxation": {"source": "a calculated one from the Materials Project", "space_group": "P1", "cell": {"a": 5.667, "b": 5.77, "c": 8.146, "alpha": 74.91, "beta": 71.78, "gamma": 64.26}, "sites": [["Mg", "1a", 0, 0, 0], ["Ru", "1a", 0.2752, 0.1821, 0.5503], ["Ru", "1a", 0.706, 0.672, 0.0554], ["O", "1a", 0.0419, 0.2198, 0.7528], ["O", "1a", 0.1459, 0.1261, 0.4069], ["O", "1a", 0.3439, 0.4581, 0.4701], ["O", "1a", 0.378, 0.8396, 0.0162], ["O", "1a", 0.5646, 0.9224, 0.5836], ["O", "1a", 0.766, 0.819, 0.1981], ["O", "1a", 0.8111, 0.3301, 0.1066], ["O", "1a", 0.9377, 0.7644, 0.8717]]}}, "notes_on_the_results": {"notes": ["A second start reached a lower form with another magnetic state, so the kind of order isn't decided.", "The crystal's relaxation moved far from the starting structure.", "Through its 5 O, Mg shares an edge with 1 Ru, and corners with 3 Ru. Through its 4 O, Ru1 shares corners with 1 Mg and 1 Ru (Ru–O–Ru 118°). Through its 5 O, Ru2 shares an edge with 1 Mg, and corners with 2 Mg and 1 Ru (Ru–O–Ru 118°).", "The crystal's strongest bonds, judged by their lengths, formed layers before its relaxation, and now form a three-dimensional network. A bond that joins them, Ru–O, has shortened from 3.58 to 2.46 Å.", "Started from a learned potential's guess instead, DFT relaxes the crystal into another form, with space group P1 and 13.56 Å³ per atom, which is 43 meV per atom lower. That form is antiferromagnetic, with moments of up to 0.46 μB within atomic spheres.", "Neighbours in that form: Mg has 6 O at 2.02 to 2.17 Å. Ru1 and Ru2 have 5 O (4 at 1.68 to 1.82 and 1 at 2.24 to 2.29 Å). O1, O2, O4, O6 and O7 have 1 Ru at 1.72 to 1.75 Å and 1 Mg at 2.02 to 2.17 Å. O3 has 1 Ru at 1.68 Å. O5 has 2 Ru at 1.75 and 2.24 Å (130° apart). O8 has 2 Ru at 1.82 and 2.29 Å and 1 Mg at 2.07 Å. The shortest Mg–Ru distance is 2.96 Å and Ru–Ru 3.53 Å.", "The other values and the later notes are of the crystal, and not of that form.", "Another structure of this formula, one from the Materials Project in space group C2/m, lies 84 meV per atom below the crystal. That structure has a formation energy of −1.136 eV per atom and 14.1 Å³ per atom, and is listed with 11 atoms in its primitive cell. On its own mesh of k-points, that structure's gap is zero in r²SCAN+rVV10 (a full calculation may find another magnetic order, and a gap that differs by about 1 eV).", "The band gap is indirect, from the zone-boundary point k = (0.5, 0.5, 0.5) to the zone-boundary point k = (0, 0.5, 0.5). Both edges of the gap belong to the majority spin. The least direct gap within one spin lies at the zone-boundary point k = (0.5, 0, 0). Here k is in the reciprocal axes of the conventional cell."]}, "run_times": {"relaxation_and_ground_state": ["The learned potential PET-MAD, first guess at the structure, which DFT may not use (11 atoms): 30 s on 4 vCPUs (AMD EPYC).", "r²SCAN+rVV10 single point, 65 runs: from 5 s (11 atoms, 120 k-points, light settings) to 73 s (44 atoms, 60 k-points, spin-polarised) on 16 vCPUs (AMD EPYC), summing to 18 min.", "r²SCAN+rVV10 relaxation, 12 runs: from 8 s (11 atoms, 60 k-points, spin-polarised, 2 steps) to 2.2 min (11 atoms, 280 k-points, spin-polarised, 14 steps) on 16 vCPUs (AMD EPYC), summing to 8.1 min.", "r²SCAN+rVV10 single point with band energies, 2 runs (11 atoms, 224 k-points, spin-polarised): 20 s (bands at 93 k-points) and 29 s (bands at 386 k-points) on 16 vCPUs (AMD EPYC).", "Together these used 7.2 vCPU-hours."]}}